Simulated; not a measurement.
{"formula": "Nd2Re3B6", "space_group": "C2/c", "property": "plasma frequency and Fermi velocity", "method": {"name": "r²SCAN", "program": "Our DFT code and BoltzTraP2 26.3.1", "known_error": "In our tests on 28 metals, its plasma frequencies missed the measured ones by 13% in the median and were mostly too high, most of all in the magnets Fe and FeSn, at 1.7 and 2.6 times the measured."}, "notes": ["BoltzTraP2 interpolated the bands from 589 irreducible k-points. The sums over the Fermi surface are at 300 K, without spin–orbit coupling. The plasma frequency is Drude's, unscreened. All electrons are taken to have one mean free path λ, which isn't calculated. Correlations that make electrons heavier are left out.", "The remaining notes are on the crystal's structure and ground state.", "Nd is calculated as trivalent, with its 4f electrons held in the core, so their moment and levels are left out. Its PAW file is pslibrary's, regenerated with an added f projector that was set by agreement with VASP.", "The ground state's values with spin–orbit coupling are our DFT code's without it, plus the changes that VASP finds in r²SCAN, since our DFT code can't add it with our PAW files that hold 4f electrons in the core."], "values": {"plasma_frequency_eV": 2.26, "rms_fermi_velocity_1e5_m_per_s": 2.48, "resistivity_times_mean_free_path_1e-16_ohm_m2": 26.3, "lowest_plasma_frequency_eV": 1.77, "highest_plasma_frequency_eV": 2.78, "resistivity_times_mean_free_path_along_best_axis_1e-16_ohm_m2": 18.6, "resistivity_times_mean_free_path_along_worst_axis_1e-16_ohm_m2": 40.0}, "structure": {"cell": {"a": 6.8, "b": 10.61, "c": 7.592, "beta": 91.02}, "sites": [["Nd", "8f", 0.2324, 0.1741, 0.1741], ["Re", "4e", 0, 0.9161, 0.25], ["Re", "8f", 0.1026, 0.408, 0.4123], ["B", "8f", 0.1051, 0.0453, 0.4669], ["B", "8f", 0.1283, 0.2134, 0.5205], ["B", "8f", 0.1972, 0.4543, 0.1322]], "relaxed_in": "r²SCAN", "starting_structure": "a calculated one from the Materials Project"}, "ground_state": {"method": "r²SCAN", "program": "our DFT code", "energy_above_hull_meV_per_atom": 0, "magnetic_order_without_4f_moments": "none"}, "notes_on_the_results": {"notes": ["The plasma frequency is 2.78 eV at 10° from [10−1], 2.11 at 16° from [101] and 1.77 along b, with a root mean square of 2.26. On their own k-mesh, these sums have 0.39 states per eV and atom at the Fermi level.", "The resistivity times λ is 18.6 × 10⁻¹⁶ Ω m² at 13° from [10−1], 28.5 at 19° from [101] and 40.0 along b, with a harmonic mean of 26.3."]}, "run_times": {"this_property": ["Our DFT code, r²SCAN single point with band energies, 5 runs (22 atoms, 180 k-points): from 14 s (bands at 84 k-points) to 46 s (bands at 589 k-points) on 16 vCPUs (AMD EPYC), summing to 2.8 min.", "BoltzTraP2, band interpolation and Boltzmann transport, 3 runs (22 atoms, 6 bands): from 4 s (84 irreducible k-points) to 4 s (589 irreducible k-points) on 4 vCPUs (AMD EPYC), summing to 12 s.", "Together these used 45 vCPU-minutes."]}}